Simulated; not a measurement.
{"formula": "MoCl3", "space_group": "P-31c", "property": "lattice thermal conductivity", "of": {"temperature_K": 300}, "method": {"name": "the phonons' Boltzmann equation with three-phonon, four-phonon and isotope scattering but none by spins, and wave-like tunnelling between branches, on forces from r²SCAN+U+rVV10", "program": "The DFT code, phono3py 4.13 and FourPhonon 1.3, with our own scripts for the force constants", "known_error": "In our test of r²SCAN+rVV10 near 300 K on 14 crystals of layers or chains, and none of molecules, it was typically a factor of 1.4 from the measured value, and mostly too high. None of those was a metal or a magnet, or held hydrogen."}, "notes": ["The conductivity is a mean over directions, for the perfect lattice as it is at 0 K, whether or not that survives to this temperature.", "The force constants were fitted to the forces in 84 randomly displaced supercells, with Born charges found by perturbation theory with PBEsol+U, on the crystal as relaxed in that, with a U of 4.38 eV on Mo.", "Across weak bonds the value is the least sure: in three layered crystals, other random supercells moved it by 11 to 24%, and the ratio of the best direction to the worst by up to 37%.", "The forces are those of the antiferromagnetic state that was calculated, at 0 K. Heat that the spins carry is left out, and so is their scattering of phonons. That scattering would lower the lattice's part, above all where the spins are disordered. In our test at 300 K, MnF₂, MnO and MnTe, and NiO and Fe₂O₃ with a U, came out at 0.7 to 1.4 times their measured conductivities, but Cr₂O₃ at 3.4 times.", "The strongest bonds set the cubic forces' share, which says little of a loosely held atom.", "The carriers' medians are weighted by the heat that each mode carries, and that of the free path needn't be the product of the other two. These medians follow whichever modes still carry the heat, so more scattering can raise them.", "The carriers' speed along a direction is only its part that way, and the figures that name no direction are of the mean.", "Branches are counted from the lowest at each wavevector.", "The phonons' mesh has 405 wavevectors, and a listed mode's share of the heat is that of all its equivalent wavevectors together. The modes nearest Γ also stand for the longer waves that the mesh misses, so their shares, and those of the lowest frequencies, depend on the mesh.", "Tunnelling between branches is in the conductivity, and is left out of the shares of the heat and of the medians.", "This cell is nearly made up of copies of a smaller one, whose branches it folds together, so tunnelling's share isn't settled. In our test, on structures that a learned potential relaxed and with its forces, practically pure MgO, Si and AlN in cells of 16 to 64 atoms got 11 to 25% less conductivity than in their own cells, and up to 22% of it counted as tunnelling, against under 1%.", "An element's sites are numbered in the order in which the structure lists them.", "The heat capacity and the diffusivity too are the vibrations' alone.", "Wavevectors q are in the reciprocal axes of the conventional cell.", "The remaining notes are on the crystal's structure and ground state.", "r²SCAN+U+rVV10 can choose the wrong magnetic order, or give one to a crystal that really has none."], "caution": "The crystal's structure or ground state is in some doubt; see the notes after the results.", "values": {"conductivity_W_per_m_K": 3.4, "conductivity_by_axis_W_per_m_K": {"a": 4.7, "b": 4.7, "c": 0.83}, "isotopically_pure_conductivity_W_per_m_K": 3.5, "conductivity_in_100_nm_grains_W_per_m_K": 2.6, "conductivity_by_axis_within_one_100_nm_grain_W_per_m_K": {"a": 3.7, "b": 3.7, "c": 0.64}, "frequency_below_which_heat_is_carried_in_100_nm_grains_cm-1": {"50%": 53, "90%": 108}, "percent_of_heat_by_the_lowest_three_branches_in_100_nm_grains": 40, "lattice_thermal_diffusivity_mm2_per_s": 2.2, "isochoric_heat_capacity_MJ_per_m3_K": 1.57, "heat_carriers": {"median_free_path_nm": 22, "median_speed_km_per_s": 1.9, "median_lifetime_ps": 9.3, "percent_of_heat_capacity_that_carries_half_the_heat": 3.4}, "heat_carriers_along_the_best_direction": {"median_speed_km_per_s": 1.7, "median_lifetime_ps": 9.0, "percent_of_heat_capacity_that_carries_half_the_heat": 2.2}, "heat_carriers_along_the_worst_direction": {"median_speed_km_per_s": 1.2, "median_lifetime_ps": 13, "percent_of_heat_capacity_that_carries_half_the_heat": 0.56}, "frequency_below_which_heat_is_carried_cm-1": {"50%": 48, "90%": 104}, "percent_of_heat_by_frequency_cm-1": {"0 to 20": 10, "20 to 40": 26, "40 to 60": 26, "60 to 80": 15, "80 to 100": 12, "100 to 120": 4, "120 to 140": 4, "over 140": 3}, "percent_of_heat_by_branch": {"1": 15, "2": 16, "3": 15, "4": 9, "5": 13, "6": 8, "7 to 48": 24}, "modes_that_carry_the_most_heat": [{"branch": 3, "at": "q = (1/9, 0, 0)", "equivalent_wavevectors": 6, "frequency_cm-1": 26, "speed_km_per_s": 3.7, "lifetime_ps": 31, "percent_of_heat": 3.9}, {"branch": 3, "at": "q = (1/9, 0, 1/5)", "equivalent_wavevectors": 12, "frequency_cm-1": 28, "speed_km_per_s": 3.4, "lifetime_ps": 16, "percent_of_heat": 3.0}, {"branch": 2, "at": "q = (1/9, 0, 0)", "equivalent_wavevectors": 6, "frequency_cm-1": 16, "speed_km_per_s": 2.3, "lifetime_ps": 58, "percent_of_heat": 2.9}, {"branch": 2, "at": "q = (1/9, 0, 1/5)", "equivalent_wavevectors": 12, "frequency_cm-1": 18, "speed_km_per_s": 2.1, "lifetime_ps": 37, "percent_of_heat": 2.8}, {"branch": 1, "at": "q = (1/9, 0, 1/5)", "equivalent_wavevectors": 12, "frequency_cm-1": 16, "speed_km_per_s": 2.0, "lifetime_ps": 27, "percent_of_heat": 1.6}, {"branch": 5, "at": "q = (2/9, 0, 1/5)", "equivalent_wavevectors": 12, "frequency_cm-1": 51, "speed_km_per_s": 3.2, "lifetime_ps": 9.4, "percent_of_heat": 1.2}, {"branch": 4, "at": "q = (1/9, 1/9, 0)", "equivalent_wavevectors": 6, "frequency_cm-1": 43, "speed_km_per_s": 3.3, "lifetime_ps": 15, "percent_of_heat": 1.1}, {"branch": 1, "at": "q = (1/9, 0, 2/5)", "equivalent_wavevectors": 12, "frequency_cm-1": 21, "speed_km_per_s": 1.9, "lifetime_ps": 19, "percent_of_heat": 0.9}], "heat_capacity_weighted_anharmonic_linewidth_percent_of_frequency": 1.2, "cubic_forces_at_classical_thermal_displacements_percent_of_harmonic": 18, "four_phonon_percent_of_heat_carrying_phonons_scattering": 12, "tunnelling_percent_of_conductivity": null}, "structure": {"cell": {"a": 6.193, "c": 11.684}, "sites": [["Mo", "2a", 0, 0, 0.25], ["Mo", "2c", "1/3", "2/3", 0.25], ["Cl", "12i", 0.0106, 0.3335, 0.1293]], "relaxed_in": "r²SCAN+U+rVV10 (U = 2.7 eV on Mo)", "starting_structure": "a measured one from the Crystallography Open Database"}, "ground_state": {"method": "r²SCAN+U+rVV10", "program": "dft", "energy_above_hull_meV_per_atom": 0, "magnetic_order": "antiferromagnetic"}, "notes_on_the_results": {"notes": ["The conductivity would be 16% higher without four-phonon scattering, and 8% lower in the relaxation-time approximation.", "Our own correction for the longest sound waves, which phono3py's mesh samples poorly, gives 7% of the conductivity.", "The grains' walls are taken to scatter every phonon. The conductivity in grains includes 0.15 W/(m K) of tunnelling, which was calculated again with the walls' scattering added to the modes' widths. The values by axis within one grain include tunnelling.", "Tunnelling isn't calculated again for the mean values without four-phonon scattering and with one isotope of each element, but is held at 0.15 W/(m K).", "By the fitted force constants, the lowest optical mode at Γ is 26 cm⁻¹, moving the atoms mostly perpendicular to c, with 51% of its kinetic energy on Cl and 49% on Mo (25% on Mo1 and 24% on Mo2); and the lowest mode of the waves that double the cell, at A, is 18 cm⁻¹, moving the atoms mostly perpendicular to c, with 52% of its kinetic energy on Cl and 48% on Mo (24% on Mo1 and 24% on Mo2). Under 40 cm⁻¹ the fit can be off by tens of cm⁻¹, and can hide a weak instability. A mode can be low because its atoms are heavy, so these shares needn't show which atom is held most loosely.", "A separate calculation of its harmonic spectrum, by frozen waves, found no imaginary mode at its own wavevectors.", "The remaining notes are on the crystal's structure and ground state.", "Its volume ends 9% larger than in the measured structure from which it began, which is beyond the usual error.", "The crystal's relaxation began in space group C2/c with 16 atoms in the primitive cell, and ended within 0.03 Å of the higher symmetry of space group P-31c.", "A U works against bonds between atoms of Mo or W, and favours moments in their place. In this crystal, atoms of Mo or W have moments, and their polyhedra share edges or faces. Not all such neighbours really bond. But if these do, their moments, their couplings and the gap may be false, and a form with shorter bonds may be more stable.", "The gap in r²SCAN+U+rVV10 may be too narrow, but a U on Mo or W can also open a gap in a crystal that is really a metal."]}, "run_times": {"this_property": ["Drawing of randomly displaced supercells: 2 s on 4 vCPUs (AMD EPYC).", "r²SCAN+U+rVV10 single point, 88 runs (spin-polarised): from 9 s (48 atoms, 2 k-points) to 54 s (80 atoms, 6 k-points) on 16 vCPUs (AMD EPYC), summing to 29 min.", "PBEsol+U single point (16 atoms, 32 k-points, spin-polarised): 16 s on 4 vCPUs (AMD EPYC).", "PBEsol+U relaxation, 3 runs (16 atoms, spin-polarised): from 8 s (24 k-points, 2 steps) to 23 s (32 k-points, 8 steps) on 16 vCPUs (AMD EPYC), summing to 52 s.", "PBEsol+U single point with band energies, 3 runs (16 atoms, 108 k-points, spin-polarised): from 33 s (bands at 70 k-points) to 54 s (bands at 102 k-points) on 16 vCPUs (AMD EPYC), summing to 2.1 min.", "PBEsol+U DFPT permittivity and Born charges with their ground state (16 atoms, 24 k-points, further k-points of its own for the field's response, spin-polarised): 32 s on 16 vCPUs (AMD EPYC).", "phono3py and FourPhonon, phonon Boltzmann transport with three-phonon scattering and randomly sampled four-phonon processes, after a fit of force constants to given forces (16 atoms, 405 three-phonon q-points): 2.9 min on 16 vCPUs (AMD EPYC).", "Together these used 9.5 vCPU-hours."]}}